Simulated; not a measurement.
{"formula": "Ba2SiO4", "space_group": "P2_1/m", "property": "infrared spectrum", "method": {"name": "r²SCAN, from the harmonic vibrations at Γ and the Born charges", "program": "dft", "known_error": "In our tests of r²SCAN on 200 measured infrared and Raman lines of 41 crystals, half of the frequencies were within 1.6% and nine in ten within 7%, soft ones worst, but no intensity was compared with a measurement."}, "notes": ["By symmetry, the optical modes are 13Ag + 8Bg, seen in Raman spectra alone; and 7Au + 11Bu, seen in infrared spectra alone.", "Only a few kinds of bond are examined in naming a mode's motion, so it may also stretch others.", "The lines are at their harmonic, transverse frequencies. Stability away from Γ wasn't calculated. Intensities are areas, averaged over directions and for a mole of the formula as it's written. A relative one has the largest as 100, and is null where symmetry forbids the line. Brackets give the direction of the field that is absorbed. Only the main shares of the kinetic energy are given.", "The remaining notes are on the crystal's structure and ground state.", "The gap in r²SCAN is typically 20 to 30% too narrow, by our tests."], "caution": "Some of these results are doubtful; see the notes after them.", "structure": {"cell": {"a": 5.804, "b": 5.738, "c": 7.736, "beta": 105.3}, "sites": [["Ba", "2e", 0.2107, 0.25, 0.0234], ["Ba", "2e", 0.2763, 0.25, 0.5464], ["Si", "2e", 0.7784, 0.25, 0.2194], ["O", "2e", 0.5723, 0.25, 0.3294], ["O", "2e", 0.6633, 0.25, 1.002], ["O", "4f", 0.0479, 0.522, 0.7272]], "relaxed_in": "r²SCAN", "starting_structure": "a calculated one from the Open Quantum Materials Database"}, "values": {"infrared_active_lines": 18, "strongest_line_cm-1": 889, "its_intensity_km_per_mol": 658, "total_intensity_km_per_mol": 3843, "highest_polar_longitudinal_frequency_cm-1": 955, "lines": [{"frequency_cm-1": 48, "symmetry": "Au (∥ b)", "relative_intensity": 0, "raman_active": false, "kinetic_energy": "Ba 88%"}, {"frequency_cm-1": 76, "symmetry": "Ag", "relative_intensity": null, "raman_active": true, "kinetic_energy": "Ba 96%"}, {"frequency_cm-1": 84, "symmetry": "Bu (⊥ b)", "relative_intensity": 1, "raman_active": false, "kinetic_energy": "Ba 97%"}, {"frequency_cm-1": 88, "symmetry": "Bg", "relative_intensity": null, "raman_active": true, "kinetic_energy": "Ba 85%"}, {"frequency_cm-1": 89, "symmetry": "Bg", "relative_intensity": null, "raman_active": true, "kinetic_energy": "Ba 90%"}, {"frequency_cm-1": 95, "symmetry": "Ag", "relative_intensity": null, "raman_active": true, "kinetic_energy": "Ba 94%"}, {"frequency_cm-1": 99, "symmetry": "Au (∥ b)", "relative_intensity": 28, "raman_active": false, "kinetic_energy": "O 75%"}, {"frequency_cm-1": 106, "symmetry": "Ag", "relative_intensity": null, "raman_active": true, "kinetic_energy": "Ba 86%"}, {"frequency_cm-1": 135, "symmetry": "Ag", "relative_intensity": null, "raman_active": true, "kinetic_energy": "Ba 99%"}, {"frequency_cm-1": 136, "symmetry": "Bg", "relative_intensity": null, "raman_active": true, "kinetic_energy": "O 74%, Si 21%", "motion": "shifts SiO₄ groups"}, {"frequency_cm-1": 150, "symmetry": "Bu (⊥ b)", "relative_intensity": 6, "raman_active": false, "kinetic_energy": "Ba 91%"}, {"frequency_cm-1": 151, "symmetry": "Au (∥ b)", "relative_intensity": 0, "raman_active": false, "kinetic_energy": "O 88%", "motion": "turns SiO₄ groups"}, {"frequency_cm-1": 173, "symmetry": "Bu (⊥ b)", "relative_intensity": 62, "raman_active": false, "kinetic_energy": "O 51%, Ba 27%, Si 22%", "motion": "shifts SiO₄ groups"}, {"frequency_cm-1": 182, "symmetry": "Bg", "relative_intensity": null, "raman_active": true, "kinetic_energy": "O 88%", "motion": "turns SiO₄ groups"}, {"frequency_cm-1": 188, "symmetry": "Bu (⊥ b)", "relative_intensity": 49, "raman_active": false, "kinetic_energy": "O 69%, Ba 19%"}, {"frequency_cm-1": 191, "symmetry": "Ag", "relative_intensity": null, "raman_active": true, "kinetic_energy": "O 63%, Si 18%, Ba 18%", "motion": "shifts SiO₄ groups"}, {"frequency_cm-1": 191, "symmetry": "Au (∥ b)", "relative_intensity": 38, "raman_active": false, "kinetic_energy": "O 81%", "motion": "turns SiO₄ groups"}, {"frequency_cm-1": 196, "symmetry": "Ag", "relative_intensity": null, "raman_active": true, "kinetic_energy": "O 91%", "motion": "turns SiO₄ groups"}, {"frequency_cm-1": 201, "symmetry": "Bu (⊥ b)", "relative_intensity": 14, "raman_active": false, "kinetic_energy": "O 78%, Ba 16%", "motion": "turns SiO₄ groups"}, {"frequency_cm-1": 208, "symmetry": "Bg", "relative_intensity": null, "raman_active": true, "kinetic_energy": "O 88%", "motion": "turns SiO₄ groups"}, {"frequency_cm-1": 222, "symmetry": "Ag", "relative_intensity": null, "raman_active": true, "kinetic_energy": "O 62%, Si 34%", "motion": "shifts SiO₄ groups"}, {"frequency_cm-1": 343, "symmetry": "Au (∥ b)", "relative_intensity": 0, "raman_active": false, "kinetic_energy": "O 100%", "motion": "bends SiO₄ groups"}, {"frequency_cm-1": 354, "symmetry": "Bg", "relative_intensity": null, "raman_active": true, "kinetic_energy": "O 99%", "motion": "bends SiO₄ groups"}, {"frequency_cm-1": 367, "symmetry": "Ag", "relative_intensity": null, "raman_active": true, "kinetic_energy": "O 100%", "motion": "bends SiO₄ groups"}, {"frequency_cm-1": 403, "symmetry": "Bu (⊥ b)", "relative_intensity": 2, "raman_active": false, "kinetic_energy": "O 97%", "motion": "bends SiO₄ groups"}, {"frequency_cm-1": 468, "symmetry": "Au (∥ b)", "relative_intensity": 26, "raman_active": false, "kinetic_energy": "O 73%, Si 27%", "motion": "bends SiO₄ groups"}, {"frequency_cm-1": 477, "symmetry": "Bg", "relative_intensity": null, "raman_active": true, "kinetic_energy": "O 76%, Si 24%", "motion": "bends SiO₄ groups"}, {"frequency_cm-1": 488, "symmetry": "Bu (⊥ b)", "relative_intensity": 33, "raman_active": false, "kinetic_energy": "O 78%, Si 22%", "motion": "bends SiO₄ groups"}, {"frequency_cm-1": 503, "symmetry": "Ag", "relative_intensity": null, "raman_active": true, "kinetic_energy": "O 76%, Si 24%", "motion": "bends SiO₄ groups"}, {"frequency_cm-1": 518, "symmetry": "Bu (⊥ b)", "relative_intensity": 28, "raman_active": false, "kinetic_energy": "O 76%, Si 24%", "motion": "bends SiO₄ groups"}, {"frequency_cm-1": 524, "symmetry": "Ag", "relative_intensity": null, "raman_active": true, "kinetic_energy": "O 88%", "motion": "bends SiO₄ groups"}, {"frequency_cm-1": 806, "symmetry": "Ag", "relative_intensity": null, "raman_active": true, "kinetic_energy": "O 99%", "motion": "stretches Si–O symmetrically"}, {"frequency_cm-1": 807, "symmetry": "Bu (⊥ b)", "relative_intensity": 9, "raman_active": false, "kinetic_energy": "O 99%", "motion": "stretches Si–O symmetrically"}, {"frequency_cm-1": 881, "symmetry": "Au (∥ b)", "relative_intensity": 92, "raman_active": false, "kinetic_energy": "O 53%, Si 47%", "motion": "stretches Si–O antisymmetrically"}, {"frequency_cm-1": 884, "symmetry": "Bg", "relative_intensity": null, "raman_active": true, "kinetic_energy": "O 53%, Si 47%", "motion": "stretches Si–O antisymmetrically"}, {"frequency_cm-1": 889, "symmetry": "Bu (⊥ b)", "relative_intensity": 100, "raman_active": false, "kinetic_energy": "O 53%, Si 47%", "motion": "stretches Si–O antisymmetrically"}, {"frequency_cm-1": 892, "symmetry": "Ag", "relative_intensity": null, "raman_active": true, "kinetic_energy": "O 52%, Si 48%", "motion": "stretches Si–O antisymmetrically"}, {"frequency_cm-1": 902, "symmetry": "Bu (⊥ b)", "relative_intensity": 95, "raman_active": false, "kinetic_energy": "O 54%, Si 46%", "motion": "stretches Si–O antisymmetrically"}, {"frequency_cm-1": 909, "symmetry": "Ag", "relative_intensity": null, "raman_active": true, "kinetic_energy": "O 52%, Si 48%", "motion": "stretches Si–O antisymmetrically"}]}, "ground_state": {"method": "r²SCAN", "program": "dft", "energy_above_hull_meV_per_atom": 74, "magnetic_order": "none"}, "notes_on_the_results": {"notes": ["The second strongest line, at 902 cm⁻¹, is 95% as strong as the strongest, so a small error could make them change places.", "The Born charges, as means over directions and each element's atoms, are 2.62 for Ba, 2.57 for Si and −1.95 for O. A line's dipole needn't follow from the mean Born charges, since their principal values run from −2.66 to −1.49 for O.", "The remaining notes are on the crystal's structure and ground state.", "The crystal lies 74 meV per atom above another structure of this formula, one from the Materials Project in space group Pnma."]}, "run_times": {"this_property": ["r²SCAN DFPT Γ-point phonons, permittivity and Born charges with their ground state (14 atoms, 36 k-points, further k-points of its own for the field's response): 25 s on 16 vCPUs (Intel Xeon)."]}}